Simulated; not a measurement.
{"formula": "Na2CdSnS4", "space_group": "I-4", "property": "the gap in a hybrid made for molecules, with unscreened exchange at long range", "method": {"name": "a long-range corrected hybrid, starting from the crystal as relaxed in r²SCAN+rVV10", "program": "dft", "settings": {"hybrid": "CAM-B3LYP"}, "run_in": "CAM-B3LYP", "as_run": ["The DFT code calculated the crystal as relaxed in r²SCAN+rVV10, with no atom moved, in CAM-B3LYP, which has 19% exact exchange at short range and 65% at long range, with parameters fitted to molecules."], "in_general": "CAM-B3LYP (Yanai et al., 2004) and LC-ωPBE (Vydrov and Scuseria, 2006) lack a crystal's screening. Spin–orbit coupling and zero-point motion are left out. Allowing for those, in our tests CAM-B3LYP's gaps were 1 to 3 eV too wide in semiconductors and main-group oxides, and LC-ωPBE's 4 to 5, reaching 5 and 7 with partly filled d shells. CAM-B3LYP was within about 1 eV in alkali halides and alkaline-earth fluorides. The DFT code gives the levels and the moments. Our own scripts find the band edges, taking levels between the k-mesh's points from a like hybrid of shorter range."}, "notes": ["The DFT code calculated the crystal as relaxed in r²SCAN+rVV10, with no atom moved, in CAM-B3LYP, which has 19% exact exchange at short range and 65% at long range, with parameters fitted to molecules."], "values": {"band_gap_by_CAM-B3LYP_in_eV": 5.61}, "structure": {"cell": {"a": 6.538, "c": 9.685}, "sites": [["Na", "2a", 0, 0, 0], ["Na", "2c", 0, 0.5, 0.25], ["Cd", "2b", 0, 0, 0.5], ["Sn", "2d", 0, 0.5, 0.75], ["S", "8g", 0.2122, 0.2657, 0.6243]], "relaxed_in": "r²SCAN+rVV10", "starting_structure": "a calculated one from the Materials Project"}, "notes_on_the_results": {"notes": ["Band gap (CAM-B3LYP): 5.61 eV, direct, at Γ. r²SCAN+rVV10's own gap is 2.37 eV, and direct."]}, "run_times": {"this_calculation": ["CAM-B3LYP single point (8 atoms, 48 k-points): 47 s on 16 vCPUs (AMD EPYC).", "The DFT code, double-range-separated hybrid single point with band energies (8 atoms, 48 k-points, bands at 3 k-points): 41 s on 16 vCPUs (AMD EPYC).", "Together these used 23 vCPU-minutes."]}}